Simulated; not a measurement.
{"formula": "AgRu2(P2O7)2", "space_group": "P-1", "property": "orbital make-up of the electronic states", "method": {"name": "r²SCAN, with Löwdin's projections of the states", "program": "our DFT code", "known_error": "In our tests on 61 crystals, our DFT code and VASP agreed within 0.05 eV on a centre and 1 point on a share nine times in ten, but another choice of orbitals often changes a share by 10 to 60% of itself, and typically moves a centre by 0.1 eV, or by 0.3 for an early metal's d and 0.7 for a metal's p."}, "notes": ["Our DFT code projects the states on free atoms' orbitals, made orthogonal by Löwdin's method, and our own script averages over energy, so counts and shares are approximate.", "A shell's centre is the mean energy of the middle 80% of its filled states, over all its element's atoms, and its marks are the means around their 10% and 90% points. Its count includes its share of the bonds, so a formally empty shell has one too.", "What a shell has below the lowest energy that is counted, as in the 2s bands of N, O and F, is left out, so its count can be short.", "Energies are from the Fermi level, and states are counted down to −12 eV. A shell may have gaps between its marks, so its centre is a mean and needn't be a level. Weight in a distant band can pull a mark far out, and the centre too.", "Densities of states are of both spins, and are converged to about 5%, except beside narrow peaks and in dips. Those at the Fermi level are averaged over about 0.1 eV, so beside a steep edge they take in its tail.", "The rest of the states lies in shells that aren't named, such as most elements' outer s, or in no orbital, as between the atoms. Most metals' empty p shells aren't projected on, so their neighbours' counts and shares take in part of that weight.", "The remaining notes are on the crystal's structure and ground state.", "Without a U, r²SCAN can turn an insulating oxide or halide with moments into a metal.", "r²SCAN can give a metal moments that are too large, or that the real one lacks, and can choose the wrong order."], "caution": "The crystal's structure or ground state is in some doubt; see the notes after the results.", "values": {"filled_shells": {"Ag 4d": {"electrons_per_atom": 9.9, "centre_eV": -2.18, "lower_mark_eV": -3.5, "upper_mark_eV": -1.5}, "Ru 4d": {"electrons_per_atom": 6.0, "centre_eV": -3.22, "lower_mark_eV": -8.2, "upper_mark_eV": -0.4}, "P 3p": {"electrons_per_atom": 1.0, "centre_eV": -7.39, "lower_mark_eV": -9.1, "upper_mark_eV": -3.9}, "O 2p": {"electrons_per_atom": 4.8, "centre_eV": -5.25, "lower_mark_eV": -8.6, "upper_mark_eV": -2.8}}, "states_at_the_fermi_level_per_eV_per_atom": 0.15, "mean_states_per_eV_per_atom_in_ranges_from_the_fermi_level": {"−1.5 to 0 eV": 0.31, "−0.3 to 0 eV": 0.17, "0 to 0.3 eV": 0.16, "0 to 1.5 eV": 0.095}, "shares_at_the_fermi_level_percent": {"Ru 4d": 74, "O 2p": 21, "P 3p": 2, "the rest": 3}, "states_at_the_fermi_level_per_eV_per_atom_of_its_element": {"Ag 4d": 0.01, "Ru 4d": 1.18, "P 3p": 0.013, "O 2p": 0.048}}, "structure": {"cell": {"a": 4.803, "b": 6.995, "c": 8.002, "alpha": 91.08, "beta": 92.59, "gamma": 105.76}, "sites": [["Ag", "1a", 0, 0, 0], ["Ru", "1b", 0, 0, 0.5], ["Ru", "1e", 0.5, 0.5, 0], ["P", "2i", 0.0216, 0.6267, 0.7547], ["P", "2i", 0.3821, 0.7643, 0.3016], ["O", "2i", 0.1343, 0.3265, 0.0913], ["O", "2i", 0.1183, 0.8035, 0.6475], ["O", "2i", 0.184, 0.9024, 0.3047], ["O", "2i", 0.2038, 0.5453, 0.3524], ["O", "2i", 0.2787, 0.5482, 0.801], ["O", "2i", 0.3722, 0.1904, 0.5652], ["O", "2i", 0.4707, 0.7526, 0.1212]], "relaxed_in": "r²SCAN", "starting_structure": "a calculated one from the Open Quantum Materials Database"}, "ground_state": {"method": "r²SCAN", "program": "our DFT code", "energy_above_hull_meV_per_atom": 0, "magnetic_order": "ferromagnetic"}, "notes_on_the_results": {"notes": ["Within 1.5 eV of the Fermi level the density of states, per eV and atom and averaged over about 0.1 eV, is highest (0.61) at −1.40 eV. It stays above half of that from −1.63 to −0.98 eV. Within 1.5 eV of the Fermi level it is lowest (0.000) at +1.25 eV.", "The remaining notes are on the crystal's structure and ground state.", "The ground state leaves out spin–orbit coupling, which is strong on Ru, and can change or remove the moments, and with them the order and any gap."]}, "run_times": {"this_property": ["Our DFT code, r²SCAN single point with density of states (21 atoms, 240 k-points, 1,260-point k-mesh for the density of states, spin-polarised): 3.8 min on 16 vCPUs (AMD EPYC)."]}}